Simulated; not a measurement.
{"formula": "Rb2BiMoO4(PO4)", "space_group": "Ibca", "property": "refractive index and optical absorption", "method": {"name": "r²SCAN with spin–orbit coupling, by independent particles, with the shift that would give HSE06's gap without the coupling, and without excitons, local fields or phonons", "program": "dft", "known_error": "In our tests it missed 15 measured gaps of compounds of Tl, Pb or Bi by 0.4 eV on average, mostly too low, and eight refractive indices were 4% too high."}, "notes": ["Each transition is smeared by 0.1 eV, which limits how well an onset is placed.", "The onsets share the error of HSE06's gap. In our tests on 35 oxides of early transition metals to which it gave over 4 eV, HSE06's gap was always wider than the measured one, mostly an edge of absorption, by 1.0 eV on average.", "The remaining notes are on the crystal's structure and ground state.", "With spin–orbit coupling a gap in r²SCAN is usually too narrow, so it needn't be nearer the real one than the gap without."], "caution": "The crystal's structure or ground state is in some doubt; see the notes after the results.", "values": {"refractive_index_at_long_wavelengths": 1.84, "electronic_permittivity": 3.37, "refractive_index_at_589_nm": 1.88, "refractive_index_at_589_nm_by_polarisation": {"along a": 1.87, "along b": 1.9, "along c": 1.87}, "birefringence_at_long_wavelengths": 0.03, "birefringence_at_589_nm": 0.031, "abbe_number": 27, "onset_of_direct_absorption_at_1_per_μm_eV": 4.62, "onset_above_band_gap_eV": 0.14, "onset_of_direct_absorption_at_10_per_μm_eV": 4.65, "direct_absorption_at_589_nm_per_μm": 0, "efficiency_of_an_ideal_solar_cell_0.5_μm_thick_by_direct_absorption_percent": 0.0}, "structure": {"cell": {"a": 7.096, "b": 12.512, "c": 20.505}, "sites": [["Rb", "16f", 0.0352, 0.0829, 0.1572], ["Bi", "8d", 0.25, 0.3313, 0], ["Mo", "8e", 0, 0.25, 0.3371], ["P", "8d", 0.25, 0.0728, 0], ["O", "16f", 0.0604, 0.1397, 0.7885], ["O", "16f", 0.0814, 0.15, 0.0101], ["O", "16f", 0.2012, 0.2175, 0.3859], ["O", "16f", 0.224, 0.0008, 0.5594]], "relaxed_in": "r²SCAN", "starting_structure": "a calculated one from the Materials Project"}, "ground_state": {"method": "r²SCAN", "program": "dft", "energy_above_hull_meV_per_atom": 0, "magnetic_order": "none"}, "notes_on_the_results": {"notes": ["Every transition is moved up by 0.87 eV, which without the coupling would make the least direct gap 4.91 eV, as in HSE06. The coupling narrows r²SCAN's least direct gap by 0.29 eV, to 3.76 eV, which the shift makes 4.62 eV. It narrows r²SCAN's band gap by 0.27 eV, and the same change turns the 4.75 eV in HSE06 into 4.48 eV.", "Up to 12 eV, the mean ε₂, smoothed by 0.1 eV, has peaks of 3.9 at 6.4 eV, 3.7 at 8.1 eV, 3.7 at 9.1 eV and 2.3 at 10.6 eV.", "Without the coupling, by the same functional and shift, absorption would reach 1 per μm at 4.91 eV, which is 0.16 eV above its band gap of 4.75 eV; the index at 589 nm would be 1.85; the Abbe number would be 31.4; a film's efficiency would be 0.0%.", "The remaining notes are on the crystal's structure and ground state.", "The ground state's band edges weren't searched for again with spin–orbit coupling, so its gap with that may be too wide.", "Without spin–orbit coupling, a wide gap in r²SCAN of an oxide of Bi is typically within about 10% of the measured edge of absorption."]}, "run_times": {"this_property": ["r²SCAN single point (52 atoms, 16 k-points): 11 s on 16 vCPUs (AMD EPYC).", "HSE06 single point with band energies (52 atoms, 9 k-points, bands at 6 k-points): 75 s on 32 vCPUs (Intel Xeon).", "r²SCAN+SOC single point with band energies (52 atoms, 16 k-points, with a search for the band edges over many further k-points): 42 s on 16 vCPUs (AMD EPYC).", "r²SCAN+SOC single point with independent-particle optics (52 atoms, 45 k-points, 360-point k-mesh for the optics, 802 bands): 28 min on 16 vCPUs (AMD EPYC).", "r²SCAN single point with independent-particle optics, 2 runs (52 atoms, 401 bands): 1.9 min (45 k-points, 360-point k-mesh for the optics) and 3.1 min (24 k-points, 12-point k-mesh for the optics, k·p interpolation between the k-points) on 16 vCPUs.", "Together these used 9.7 vCPU-hours."]}}